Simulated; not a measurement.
{"formula": "LaAlIrO6", "space_group": "P-31c", "property": "orbital make-up of the electronic states", "method": {"name": "r²SCAN, with Löwdin's projections of the states", "program": "our DFT code", "known_error": "In our tests on 61 crystals, our DFT code and VASP agreed within 0.05 eV on a centre and 1 point on a share nine times in ten, but another choice of orbitals often changes a share by 10 to 60% of itself, and typically moves a centre by 0.1 eV, or by 0.3 for an early metal's d and 0.7 for a metal's p."}, "notes": ["Our DFT code projects the states on free atoms' orbitals, made orthogonal by Löwdin's method, and our own script averages over energy, so counts and shares are approximate.", "A shell's centre is the mean energy of the middle 80% of its filled states, over all its element's atoms, and its marks are the means around their 10% and 90% points. Its count includes its share of the bonds, so a formally empty shell has one too.", "What a shell has below the lowest energy that is counted, as in the 2s bands of N, O and F, is left out, so its count can be short.", "Energies are from the valence-band top, and states are counted down to −12 eV. A shell may have gaps between its marks, so its centre is a mean and needn't be a level. Weight in a distant band can pull a mark far out, and the centre too.", "The shares of the highest filled and the lowest empty state are means over any states that are degenerate with them. Those within 0.3 eV can differ, since a flatter band nearby can outweigh that state.", "The rest of the states lies in shells that aren't named, such as most elements' outer s, or in no orbital, as between the atoms. Most metals' empty p shells aren't projected on, so their neighbours' counts and shares take in part of that weight.", "The d shell of La is wide enough to take in part of the neighbours' states, so its weight in the filled states can be too high.", "The f shell of La is empty in the free atom, so its count is mixed in from other states, and its weight in the filled states depends much on the projection.", "These states are calculated without spin–orbit coupling, which would split Ir 5d.", "The remaining notes are on the crystal's structure and ground state.", "The magnetic orders were compared without spin–orbit coupling, which is strong on Ir, and can change which is lowest.", "r²SCAN can choose the wrong magnetic order, or give one to a crystal that really has none."], "caution": "The crystal's structure or ground state is in some doubt; see the notes after the results.", "structure": {"cell": {"a": 5.056, "c": 10.434}, "sites": [["La", "2b", 0, 0, 0], ["Al", "2c", "1/3", "2/3", 0.25], ["Ir", "2d", "2/3", "1/3", 0.25], ["O", "12i", 0.0035, 0.3739, 0.1488]], "relaxed_in": "r²SCAN", "starting_structure": "a calculated one from the Alexandria database"}, "values": {"filled_shells": {"La 5d": {"electrons_per_atom": 1.0, "centre_eV": -3.46, "lower_mark_eV": -6.4, "upper_mark_eV": -1.2}, "La 4f": {"electrons_per_atom": 0.2, "centre_eV": -2.3, "lower_mark_eV": -5.2, "upper_mark_eV": -0.7}, "Al 3p": {"electrons_per_atom": 0.6, "centre_eV": -4.37, "lower_mark_eV": -6.7, "upper_mark_eV": -1.8}, "Ir 5d": {"electrons_per_atom": 6.0, "centre_eV": -4.93, "lower_mark_eV": -6.8, "upper_mark_eV": -0.4}, "O 2p": {"electrons_per_atom": 4.9, "centre_eV": -3.04, "lower_mark_eV": -6.1, "upper_mark_eV": -1.1}}, "shares_within_0.3_eV_of_the_valence_band_top_percent": {"O 2p": 60, "Ir 5d": 34, "La 5d": 2, "La 4f": 1, "Al 3p": 1, "the rest": 3}, "shares_within_0.3_eV_of_the_conduction_band_bottom_percent": {"Ir 5d": 51, "O 2p": 42, "La 5d": 3, "La 4f": 1, "Al 3p": 1, "the rest": 3}, "shares_of_the_highest_filled_state_percent": {"O 2p": 64, "Ir 5d": 32, "La 5d": 1, "La 4f": 1, "the rest": 1}, "shares_of_the_lowest_empty_state_percent": {"Ir 5d": 54, "O 2p": 38, "La 5d": 4, "Al 3p": 1, "La 4f": 1, "the rest": 4}}, "ground_state": {"method": "r²SCAN", "program": "our DFT code", "energy_above_hull_meV_per_atom": 16, "magnetic_order": "antiferromagnetic", "kind_of_order_is_decided_in_this_method": false}, "notes_on_the_results": {"notes": ["The remaining notes are on the crystal's structure and ground state.", "The magnetic order is undecided, since the states that were compared may fill their orbitals differently.", "Without a U, the gap in r²SCAN of a compound with moments on an open d shell can be several times too narrow."]}, "run_times": {"this_property": ["Our DFT code, r²SCAN single point with density of states (36 atoms, 72 k-points, 462-point k-mesh for the density of states, spin-polarised): 2.0 min on 16 vCPUs (AMD EPYC)."]}}